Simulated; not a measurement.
{"formula": "SrCaAt4", "space_group": "P2/m", "property": "refractive index and optical absorption", "method": {"name": "r²SCAN+rVV10 by independent particles, moved to HSE06's gap, without excitons, local fields, phonons or spin–orbit coupling", "program": "dft", "known_error": "In our tests on 54 crystals with direct gaps over 1.2 eV, it missed the refractive index measured below the gap by 3% on average, while Abbe numbers were about a quarter too high, and absorption near the edge was often only half the measured."}, "notes": ["Local fields would lower the index and the absorption most for light polarised perpendicular to its layers. In our tests on four layered semiconductors, that index less the one within the layers was 0.2 to 0.6 too high, so a large birefringence may be half the real one, and a small one many times too small or of the wrong sign. If p, d or f levels of At form a band edge, spin–orbit coupling mixes them, which can shrink the spread between polarisations.", "The onsets rest on HSE06's gap, which is too narrow in such halides, and leave out excitons, which lower a real edge and so take back part of that error. In our tests on five, that gap lay from 1.5 eV under the measured edge of absorption to 0.3 above it.", "The remaining notes are on the crystal's structure and ground state.", "Nearly all the compounds of At from which the hull is built are copies of like elements' compounds, so a missing competing phase is likelier than usual.", "Spin–orbit coupling, left out unless a result names it, is strong in At. In our r²SCAN tests it raised four astatides' formation energies by 0.2 eV per At atom, lowered KAtF₄'s by as much, and narrowed the astatides' gaps by up to 0.9 eV.", "The gap in r²SCAN+rVV10 is typically 20 to 30% too narrow, by our tests.", "With spin–orbit coupling a gap in r²SCAN+rVV10 is usually too narrow, so it needn't be nearer the real one than the gap without."], "caution": "Some of these results are doubtful; see the notes after them.", "structure": {"cell": {"a": 7.222, "b": 4.662, "c": 8.115, "beta": 90.17}, "sites": [["Sr", "1a", 0, 0, 0], ["Ca", "1f", 0, 0.5, 0.5], ["At", "2m", 0.2585, 0, 0.3445], ["At", "2n", 0.2673, 0.5, 0.8217]], "relaxed_in": "r²SCAN+rVV10", "starting_structure": "a guess, made by putting other elements into another crystal's structure, with its cell estimated from like compounds, by learned potentials and a fit to DFT's volumes"}, "values": {"refractive_index_at_long_wavelengths": 2.06, "electronic_permittivity": 4.24, "refractive_index_at_589_nm": 2.14, "birefringence_at_long_wavelengths": 0.008, "birefringence_at_589_nm": 0.01, "abbe_number": 17, "onset_of_direct_absorption_at_1_per_μm_eV": 3.93, "onset_above_band_gap_eV": 0.21, "onset_of_direct_absorption_at_10_per_μm_eV": 4.67, "direct_absorption_at_589_nm_per_μm": 0, "efficiency_of_an_ideal_solar_cell_0.5_μm_thick_by_direct_absorption_percent": 0.2}, "ground_state": {"method": "r²SCAN+rVV10", "program": "dft", "energy_above_hull_meV_per_atom": 4, "magnetic_order": "none"}, "notes_on_the_results": {"notes": ["Every transition is moved up by 0.31 eV, which makes the least direct gap 3.71 eV, as in HSE06. That is also its band gap.", "The transition across r²SCAN+rVV10's least direct gap, at Γ, is allowed: its Kane energy 2|p|²/m is 2.66 eV, as a mean over polarisations.", "Some polarisation reaches 1 per μm at 3.75 eV, and at 3.95 eV all of them do, a spread of 0.20 eV. The first polarisation lies along a and the last nearly perpendicular to the ab plane, 87° apart.", "Up to 11 eV, the mean ε₂, smoothed by 0.1 eV, has peaks of 7.0 at 5.1 eV and 7.7 at 6.4 eV.", "Spin–orbit coupling, which is left out, narrows the least direct gap by 0.94 eV, and may move the onsets by as much. A solar cell's efficiency could be far from this one."]}, "run_times": {"this_property": ["HSE06 single point with band energies (6 atoms, 24 k-points, bands at 2 k-points): 34 s on 16 vCPUs (Intel Xeon).", "r²SCAN+rVV10 single point with independent-particle optics, 2 runs (6 atoms, 60 k-points): 39 s (1 k-point for the optics, 28 empty bands) and 11 min (56 empty bands, k·p interpolation between the k-points) on 4 vCPUs (Intel Xeon).", "Together these used 56 vCPU-minutes."]}}